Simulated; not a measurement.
{"formula": "NaMgF3", "space_group": "Pnma", "property": "Seebeck coefficient against doping and temperature", "of": {"carriers": "holes"}, "method": {"name": "Boltzmann equation at a constant relaxation time, on HSE06's bands with spin–orbit coupling, as our own script fitted them to its levels and r²SCAN's", "program": "The DFT code and BoltzTraP2 26.3.1", "known_error": "In our only tests with gaps over 1 eV in r²SCAN, on three oxides and TiCoSb, whose gaps reach 2.2 eV, it fell short of all 14 measured coefficients, typically by a third."}, "notes": ["BoltzTraP2 interpolated the bands from 95 k-points that symmetry leaves distinct, and misses further points near the edges by about 2 meV.", "Each mass is that of one parabolic band with as many holes and the same conductivity or Seebeck coefficient.", "The values without an axis are for grains of all orientations side by side.", "While one sign of carrier conducts, the coefficient depends on how the relaxation time changes with energy, and not on its length. The second set of values has scattering in proportion to the density of states, which in doped crystals missed measurements by more, nearly always falling short, and sometimes had the wrong sign.", "Doping only moves the Fermi level in the static crystal's bands, which is crude at 10²¹ per cm³. Phonon drag and polarons are left out, and whether the crystal can be so doped or so heated isn't calculated.", "The remaining notes are on the crystal's structure and ground state.", "The gap of a halide in r²SCAN is typically 25 to 35% too narrow, by our tests."], "caution": "Some of these results are doubtful; see the notes after them.", "values": {"net_doping_per_cm3": [1e+18, 1e+19, 1e+20, 1e+21], "seebeck_coefficient_microvolt_per_K": {"300 K": [874, 676, 477, 280], "600 K": [937, 739, 540, 342], "900 K": [976, 778, 580, 382]}, "seebeck_coefficient_with_scattering_by_density_of_states_microvolt_per_K": {"300 K": [826, 628, 430, 236], "600 K": [914, 716, 518, 321], "900 K": [973, 775, 577, 380]}, "seebeck_coefficient_by_axis_microvolt_per_K": {"a": {"300 K": [878, 679, 481, 283], "600 K": [937, 739, 540, 342], "900 K": [977, 779, 580, 382]}, "b": {"300 K": [861, 663, 465, 269], "600 K": [942, 744, 546, 348], "900 K": [984, 786, 588, 390]}, "c": {"300 K": [880, 682, 483, 285], "600 K": [933, 735, 537, 338], "900 K": [970, 772, 573, 375]}}, "conductivity_over_relaxation_time_1e18_per_ohm_m_s": {"300 K": [0.0021, 0.021, 0.21, 2.0], "600 K": [0.0014, 0.014, 0.14, 1.4], "900 K": [0.0011, 0.011, 0.11, 1.1]}, "conductivity_over_relaxation_time_by_axis_1e18_per_ohm_m_s": {"a": {"300 K": [0.0026, 0.026, 0.26, 2.5], "600 K": [0.0018, 0.018, 0.18, 1.7], "900 K": [0.0014, 0.014, 0.14, 1.4]}, "b": {"300 K": [0.0017, 0.017, 0.17, 1.6], "600 K": [0.0011, 0.011, 0.11, 1.1], "900 K": [0.00091, 0.0091, 0.091, 0.9]}, "c": {"300 K": [0.0021, 0.021, 0.21, 2.0], "600 K": [0.0014, 0.014, 0.14, 1.4], "900 K": [0.0011, 0.011, 0.11, 1.1]}}, "fermi_level_below_the_valence_band_top_eV": {"300 K": [-0.21, -0.15, -0.09, -0.02], "600 K": [-0.47, -0.35, -0.23, -0.11], "900 K": [-0.74, -0.56, -0.39, -0.21]}, "conductivity_mass_in_electron_masses": {"300 K": [13, 13, 13, 14], "600 K": [20, 20, 20, 20], "900 K": [25, 25, 25, 25]}, "seebeck_mass_in_electron_masses": {"300 K": [19, 19, 19, 19], "600 K": [15, 16, 16, 15], "900 K": [14, 14, 14, 14]}, "highest_power_factor_over_relaxation_time_1e10_W_per_m_K2_s": {"300 K": 16, "600 K": 16, "900 K": 16}, "doping_at_that_power_factor_per_cm3": {"300 K": 1e+21, "600 K": 1e+21, "900 K": 1e+21}, "seebeck_coefficient_at_that_power_factor_microvolt_per_K": {"300 K": 280, "600 K": 342, "900 K": 382}, "gap_of_these_bands_eV": 9.4}, "structure": {"cell": {"a": 5.483, "b": 7.622, "c": 5.318}, "sites": [["Na", "4c", 0.0523, 0.25, 0.486], ["Mg", "4a", 0, 0, 0], ["F", "4c", 0.469, 0.25, 0.595], ["F", "8d", 0.2039, 0.5498, 0.7009]], "relaxed_in": "r²SCAN", "starting_structure": "a measured one from the Crystallography Open Database"}, "ground_state": {"method": "r²SCAN", "program": "dft", "energy_above_hull_meV_per_atom": 0, "magnetic_order": "none"}, "notes_on_the_results": {"notes": ["The holes are so heavy that they may hop rather than move in bands, which the calculation assumes.", "The bands are r²SCAN's, corrected by a fit to HSE06's own levels at 40 k-points. Near the edges the fit misses a point that is left out of it by about 2 meV, on average.", "The bands have a gap of 9.40 eV, against a gap of 8.04 eV in r²SCAN with spin–orbit coupling.", "Within 0.3 eV of their top, the valence bands have maxima at Γ (one valley), at a point near k = (0, 0.21, 0) (2 valleys, 0.01 eV lower), at Γ (one valley, 0.04 eV lower), at the zone-boundary point k = (0.5, 0, 0.5) (one valley, 0.04 eV lower) and further off at other points. Here k is in the reciprocal axes of the conventional cell. Valleys with a barrier of under 15 meV between them count as one.", "The highest power factor is sought among the dopings of 10¹⁷ to 10²¹ per cm³ that give the coefficient the carriers' own sign, and leave the Fermi level within 0.5 eV of the gap. At 300, 600 and 900 K it is still rising at one of those limits.", "The remaining notes are on the crystal's structure and ground state.", "Only estimates put some other structures of this formula higher, so one may still be lower. They rest partly on a stored DFT result in the DFT code's r²SCAN, and partly on a structure that a learned potential relaxed, and DFT didn't."]}, "run_times": {"this_property": ["r²SCAN+SOC single point with band energies, 4 runs (20 atoms, 36 k-points): from 12 s (bands at 21 k-points) to 23 s (bands at 60 k-points) on 16 vCPUs (AMD EPYC), summing to 68 s.", "Gaussian-process model of a hybrid's correction to the bands, 3 runs: 2 to 3 s each on 4 vCPUs (AMD EPYC), summing to 7 s.", "HSE06+SOC single point with band energies, 3 runs (20 atoms, 24 k-points, light settings): from 93 s (bands at 12 k-points) to 99 s (bands at 9 k-points) on 16 vCPUs, summing to 4.8 min.", "BoltzTraP2, band interpolation and Boltzmann transport (20 atoms, 23 bands, 95 irreducible k-points): 12 s on 4 vCPUs (AMD EPYC).", "BoltzTraP2, band interpolation and search for valleys (20 atoms, 23 bands, 95 irreducible k-points): 5 s on 4 vCPUs (AMD EPYC).", "Together these used 97 vCPU-minutes."]}}